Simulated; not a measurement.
{"formula": "Sb3O2S2", "space_group": "C2/m", "property": "electric field gradients and quadrupole couplings", "method": {"name": "r²SCAN+rVV10", "program": "dft", "known_error": "In our tests on 74 crystals, 83 quadrupole couplings of various elements lay typically 10% from the measured ones, and within 25% four times in five, though small ones can be far off."}, "notes": ["The gradients are for atoms at rest. Vzz is the tensor's principal value of largest size. A coupling is the size of eQVzz/h, for the isotope's tabulated quadrupole moment Q (Stone, IAEA, INDC(NDS)-0833, 2021). A site's number counts its element's sites in the structure's order.", "Spin–orbit coupling is left out, which can move the gradients at and beside Sb. In our tests it moved some heavy elements' by next to nothing, and Bi's in Bi₂Se₃ by over half."], "caution": "Some of these results are doubtful; see the notes after them.", "values": {"sites": {"Sb1": {"Vzz_1e21_V_per_m2": -34.4, "asymmetry": 0.06, "Vzz_axis": "at 88° to its shortest bond (to S)", "isotope": "121Sb", "quadrupole_coupling_size_MHz": 452, "highest_NQR_line_MHz": 135}, "Sb2": {"Vzz_1e21_V_per_m2": -20.3, "asymmetry": 0.84, "Vzz_axis": "at 38° to its shortest bond (to O)", "isotope": "121Sb", "quadrupole_coupling_size_MHz": 266, "highest_NQR_line_MHz": 72.3}, "O": {"Vzz_1e21_V_per_m2": -7.77, "asymmetry": 0.18, "isotope": "17O", "quadrupole_coupling_size_MHz": 4.81, "highest_NQR_line_MHz": 1.43}, "S": {"Vzz_1e21_V_per_m2": 6.09, "asymmetry": 0.89, "isotope": "33S", "quadrupole_coupling_size_MHz": 10.2, "highest_NQR_line_MHz": 5.74}}}, "structure": {"cell": {"a": 12.304, "b": 4.063, "c": 6.143, "beta": 111.66}, "sites": [["Sb", "2a", 0, 0, 0], ["Sb", "4i", 0.1907, 0, 0.7648], ["O", "4i", 0.2802, 0, 0.1192], ["S", "4i", 0.386, 0, 0.7031]], "relaxed_in": "r²SCAN+rVV10", "starting_structure": "a calculated one from the Alexandria database"}, "ground_state": {"method": "r²SCAN+rVV10", "program": "dft", "energy_above_hull_meV_per_atom": 83, "magnetic_order": "none"}, "notes_on_the_results": {"notes": ["By Löwdin's projections, Sb1's p orbital along the axis of Vzz holds 1.08 electrons, and the two across it 0.74 each on average; Sb2's p orbital along the axis of Vzz holds 0.83 electrons, and the two across it 0.64 each on average. These counts move charge from anions to cations, so they compare only between sites with like neighbours, and to about 0.03 electron. In our tests such counts followed large changes of a gradient, but not always those of about 10%.", "At O and S, a coarser mesh of k-points may change the gradient by up to a quarter, or by 0.04 × 10²¹ V/m² where it is small.", "Where the asymmetry is near 1, Vzz's sign and axis say little."]}, "run_times": {"this_property": ["r²SCAN+rVV10 single point with electric field gradients, 2 runs (7 atoms): 21 s (1,536 k-points) and 38 s (2,880 k-points) on 16 vCPUs (Intel Xeon).", "r²SCAN+rVV10 single point (7 atoms, 640 k-points): 17 s on 16 vCPUs (AMD EPYC).", "Together these used 20 vCPU-minutes."]}}